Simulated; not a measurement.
{"formula": "Ba3MnUS6", "space_group": "R-3c", "property": "orbital make-up of the electronic states", "method": {"name": "r²SCAN+rVV10, with Löwdin's projections of the states", "program": "our DFT code", "known_error": "In our tests on 61 crystals, our DFT code and VASP agreed within 0.05 eV on a centre and 1 point on a share nine times in ten, but another choice of orbitals often changes a share by 10 to 60% of itself, and typically moves a centre by 0.1 eV, or by 0.3 for an early metal's d and 0.7 for a metal's p."}, "notes": ["Our DFT code projects the states on free atoms' orbitals, made orthogonal by Löwdin's method, and our own script averages over energy, so counts and shares are approximate.", "A shell's centre is the mean energy of the middle 80% of its filled states, over all its element's atoms, and its marks are the means around their 10% and 90% points. Its count includes its share of the bonds, so a formally empty shell has one too.", "Energies are from the valence-band top, and states are counted down to −12 eV, or −17 for Ba 5p, U 6d and S 3p. A shell may have gaps between its marks, so its centre is a mean and needn't be a level. Weight in a distant band can pull a mark far out, and the centre too.", "In reality the 5f states of U are much changed by spin–orbit coupling and by correlation, which are left out, so their figures are only a rough guide.", "The shares of the highest filled and the lowest empty state are means over any states that are degenerate with them. Those within 0.3 eV can differ, since a flatter band nearby can outweigh that state.", "The rest of the states lies in shells that aren't named, such as most elements' outer s, or in no orbital, as between the atoms. Most metals' empty p shells aren't projected on, so their neighbours' counts and shares take in part of that weight.", "The empty d shell of Ba is projected on for the shares, and not for the counts.", "The d shells of Ba and U are wide enough to take in part of the neighbours' states, so their weight in the filled states can be too high.", "These states are calculated without spin–orbit coupling, which would split Ba 5p.", "The remaining notes are on the crystal's structure and ground state.", "A partly filled 5f shell has several states in r²SCAN, and a calculation can end in one that is up to 0.1 eV per atom above the lowest, with another gap and another ranking of the magnetic orders.", "The ground state's moments on uranium are the spins alone, without the orbital moments that spin–orbit coupling brings. The real moments on uranium, and their order, may be quite different, or they may vanish.", "r²SCAN puts the filled 5f levels of uranium too high and the empty ones too low, so the real gap may be much wider than r²SCAN's.", "With spin–orbit coupling a gap in r²SCAN+rVV10 is usually too narrow, so it needn't be nearer the real one than the gap without.", "r²SCAN+rVV10 can choose the wrong magnetic order, or give one to a crystal that really has none."], "caution": "The crystal's structure or ground state is in some doubt; see the notes after the results.", "structure": {"cell": {"a": 12.041, "c": 13.624}, "sites": [["Ba", "18e", 0.3802, 0, 0.25], ["Mn", "6b", 0, 0, 0], ["U", "6a", 0, 0, 0.25], ["S", "36f", 0.0258, 0.1805, 0.3825]], "relaxed_in": "r²SCAN+rVV10", "starting_structure": "a calculated one from the Materials Project"}, "values": {"filled_shells": {"Ba 5p": {"electrons_per_atom": 6.0, "centre_eV": -13.06, "lower_mark_eV": -13.9, "upper_mark_eV": -11.9}, "Mn 3d": {"electrons_per_atom": 5.3, "centre_eV": -2.96, "lower_mark_eV": -4.2, "upper_mark_eV": -0.9}, "U 6d": {"electrons_per_atom": 2.5, "centre_eV": null, "lower_mark_eV": null, "upper_mark_eV": -2.4}, "U 5f": {"electrons_per_atom": 2.9, "centre_eV": -1.07, "lower_mark_eV": -2.9, "upper_mark_eV": -0.2}, "S 3p": {"electrons_per_atom": 5.0, "centre_eV": -2.87, "lower_mark_eV": -4.3, "upper_mark_eV": -1.6}}, "shares_within_0.3_eV_of_the_valence_band_top_percent": {"U 5f": 63, "S 3p": 25, "Mn 3d": 6, "Ba 5d": 2, "U 6d": 1, "the rest": 2}, "shares_within_0.3_eV_of_the_conduction_band_bottom_percent": {"U 5f": 82, "S 3p": 11, "Ba 5d": 3, "U 6d": 2, "the rest": 2}, "shares_of_the_highest_filled_state_percent": {"U 5f": 65, "S 3p": 30, "Mn 3d": 2, "Ba 5d": 2, "the rest": 1}, "shares_of_the_lowest_empty_state_percent": {"U 5f": 84, "S 3p": 9, "Ba 5d": 3, "U 6d": 2, "the rest": 3}}, "ground_state": {"method": "r²SCAN+rVV10", "program": "our DFT code", "energy_above_hull_meV_per_atom": 0, "magnetic_order": "antiferromagnetic", "kind_of_order_is_decided_in_this_method": false}, "notes_on_the_results": {"notes": ["Part of U 6d lies far down, among the s bands, which pull its lower mark down to −12.9 eV, and can pull its centre too, which comes out at −5.16 eV, so neither is given as a value.", "The highest energy at which Ba 5p holds most of the states is −12.62 eV, with no empty range between that and the next filled states.", "The remaining notes are on the crystal's structure and ground state.", "The magnetic order is undecided, since the states that were compared may fill their orbitals differently.", "The ground state's band edges weren't searched for again with spin–orbit coupling, so its gap with that may be too wide."]}, "run_times": {"this_property": ["Our DFT code, r²SCAN+rVV10 single point with density of states, 2 runs (44 atoms, 36 k-points, 175-point k-mesh for the density of states, spin-polarised): 11 to 13 min each on 16 vCPUs (AMD EPYC).", "Of these, the runs added for the analysis of the shells (methods run: r²SCAN+rVV10) used 3.0 vCPU-hours.", "Of these, the runs added for the analysis of the band edges (methods run: r²SCAN+rVV10) used 3.4 vCPU-hours.", "A calculation may also rest on runs that weren't added for it."]}}